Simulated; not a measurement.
{"formula": "SI2O6", "space_group": "C2/c", "property": "point defect", "of": {"defect": "O vacancy", "site": ["O", "8f", 0.2159, 0.4902, 0.1417]}, "method": {"name": "r²SCAN+rVV10 supercell at one k-point, searched from several starting structures in PBEsol, corrected for its size, and set against HSE06's band edges", "program": "VASP 6.6.1, with our DFT code for the band edges and the permittivity, and pydefect 0.10.1 for the correction", "known_error": "Seven anion vacancies' levels were 0.6 eV from measured ones on average; formation energies were 0.5 eV off for Schottky and Frenkel pairs, nearly all in halides, and a like calculation of neutral oxygen vacancies was 0.8 eV off."}, "notes": ["Charges from +2 to −2 were calculated, in a supercell of 54 atoms whose images lie 9.8 Å apart. There, at one mean-value k-point, away from Γ, VASP relaxed 14 defect structures with PBEsol, and then, with r²SCAN+rVV10, the best at each charge that the defect held. A relaxation stops, often at its first step in the second functional, once it is predicted to gain under 4 meV more in the first or 8 meV in the second, and that gain is counted. One that runs out of steps may have up to 50 meV left. The size correction (after Kumagai and Oba) uses a static permittivity of 4 to 47 by axis. Of three sites it is on the one that is lowest at a charge of +2, by 1.02 and 1.04 eV in PBEsol. Its other charges were started only there, and on another site its levels may differ.", "The remaining notes are on the crystal's structure and ground state.", "The gap in r²SCAN+rVV10 is typically 20 to 30% too narrow, by our tests."], "caution": "Some of these results are doubtful; see the notes after them.", "values": {"host_band_gap_eV": 3.08, "stable_charges": [0, -1, -2], "transition_levels": [{"charges": "0/-1", "above_valence_band_eV": 2.1, "below_conduction_band_eV": 0.98}, {"charges": "-1/-2", "above_valence_band_eV": 2.57, "below_conduction_band_eV": 0.51}], "formation_energy_with_fermi_level_at_valence_band_top_eV": {"0": 0.66, "-1": 2.75, "-2": 5.32}, "formation_energy_with_fermi_level_in_mid_gap_eV": 0.66, "growth_for_these_energies": {"chemical_potentials_from_elements_at_0_K_eV": {"O": -0.38}, "in_equilibrium_with": ["solid S₂I₂O₁₁ from the Materials Project", "solid S₄I₂O₁₅ from the Materials Project"]}, "unpaired_electrons": {"0": 0, "-1": 1, "-2": 0}, "capture_of_a_carrier": {"charge_before": -1, "captures": "hole", "zero_phonon_line_eV": 2.1, "relaxation_energy_eV": 0.99, "mean_phonon_energy_meV": 42, "huang_rhys_factor": null, "classical_barrier_to_nonradiative_capture_eV": 0.31, "emission_peak_if_radiative_eV": 1.11, "emission_width_at_300_K_eV": 0.59}}, "structure": {"cell": {"a": 15.198, "b": 4.681, "c": 9.826, "beta": 125.14}, "sites": [["S", "4e", 0, 0.1852, 0.25], ["I", "8f", 0.1635, 0.2898, 0.7531], ["O", "8f", 0.0215, 0.3615, 0.1471], ["O", "8f", 0.0947, 0.0025, 0.3686], ["O", "8f", 0.2159, 0.4902, 0.1417]], "relaxed_in": "r²SCAN+rVV10", "starting_structure": "a calculated one from the Materials Project"}, "ground_state": {"method": "r²SCAN+rVV10", "program": "our DFT code", "energy_above_hull_meV_per_atom": 0, "magnetic_order": "none"}, "notes_on_the_results": {"notes": ["Aligned by the mean electrostatic potential, HSE06's valence-band top lies 0.58 eV below r²SCAN+rVV10's, and its conduction-band bottom 0.30 eV above r²SCAN+rVV10's, whose gap is 2.21 eV with the supercell's settings. These values leave out spin–orbit coupling, which narrows the ground state's gap by 0.10 eV. Unless it is said below, a deep level stays put while those edges move, so its depth changes by that edge's shift.", "At a charge of 0, its 2 nearest I (at first 1.98 Å away) move about 0.2 Å inwards. At a charge of −1, with one unpaired electron and 78% of the atoms' spin on two I, its 2 nearest I (at first 1.98 Å away) move about 0.2 Å inwards. At a charge of −2, its 2 nearest I (at first 1.98 Å away) move about 0.1 Å inwards.", "By these energies the crystal can't form from I₂ and O₂ at 1000 K and 1 bar (−1.06 eV for I and −1.10 eV for O), so the growth that needs the least of those gases is taken, whether or not it is the best.", "At a charge of −1 the defect can capture a hole from the valence-band top, which frees 2.10 eV. The atoms then move, by 6.5 amu^½ Å in mass-weighted distance, and give 0.99 eV to phonons, so the emission peaks at 1.11 eV. Of that relaxation, 0.35 eV is the correction for the cell's size, mostly for the ions' polarisation beyond it. The motion and its forces are only those within the cell. By the forces that set off that motion, the phonons' mean energy is 42 meV, and so the Huang–Rhys factor is 23. That makes the band 0.48 eV wide at half its height in the cold, and 0.59 eV at 300 K. The two states' parabolas cross 0.31 eV up, which is the classical barrier to capture without light. Any error in HSE06's gap passes into these energies. Stiff modes rule the phonons' mean energy, and far softer ones the atoms' motion, so that Huang–Rhys factor can't be trusted. The hole is taken from its band's edge, though by this method it first traps itself in this crystal, by 0.56 eV, which would lower the zero-phonon line by as much. In our tests in GaN, this method's emission peaks were 0.15 to 0.9 eV too low.", "With the Fermi level less than 0.42 eV below the conduction-band bottom its energy is below zero, so it would form until it had pushed the Fermi level back.", "By this method, the last electron at a charge of −2 is bound hardly more deeply, if at all, than one that traps itself in the perfect crystal, which gains 0.66 eV with its self-interaction avoided. So it may belong or pass to the host, and that charge may not be stable. HSE06 often makes so wide a gap too narrow, by a few tenths of an eV or, in the widest, by over 2 eV, so levels may lie further from one edge or both than is given, and one just inside the true gap may be missed. The edges' error also passes into the formation energies of charged states, and of those with a shallow or localised carrier."]}, "run_times": {"this_property": ["Our DFT code, r²SCAN single point (18 atoms, 40 k-points): 10 s on 4 vCPUs (AMD EPYC).", "Our DFT code, r²SCAN single point (18 atoms, 135 k-points): 12 s on 16 vCPUs (AMD EPYC).", "Our DFT code, r²SCAN single point with band energies (18 atoms, 40 k-points, bands at 86 k-points): 11 s on 16 vCPUs (AMD EPYC).", "Our DFT code, r²SCAN single point with band energies, 2 runs (18 atoms, 40 k-points): 13 s (bands at 18 k-points) and 17 s (bands at 26 k-points) on 4 vCPUs (AMD EPYC).", "Our DFT code, HSE06 single point with band energies (18 atoms, 45 k-points, bands at 5 k-points): 2.6 min on 16 vCPUs (AMD EPYC).", "Our DFT code, r²SCAN single point with band energies (18 atoms, 81 k-points, bands at 4 k-points): 16 s on 4 vCPUs (AMD EPYC).", "Our DFT code, r²SCAN DFPT Γ-point phonons, permittivity and Born charges with their ground state (18 atoms, 60 k-points, further k-points of its own for the field's response): 72 s on 16 vCPUs (AMD EPYC).", "Our DFT code, r²SCAN DFPT Γ-point phonons with their ground state (18 atoms, 225 k-points): 93 s on 16 vCPUs (AMD EPYC).", "pydefect, finite-size charge corrections, 14 runs: 2 to 4 s each on 4 vCPUs, summing to 40 s.", "Its runs, timed or not, include those on the perfect crystal, and any on an element, but not those behind its hull of competing phases."]}}